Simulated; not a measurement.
{"material": "amorphous Si₄₂B₂₉Ge₁₈Al₁₁ oxide", "family": "silicate glasses and oxynitrides", "design": {"base": "Si", "second": "B", "second_percent": 29, "third": "Ge", "third_percent": 18, "fourth": "Al", "fourth_percent": 11, "nitrogen": 0}, "nominal_atomic_percent": {"Al": 3.93, "B": 10.36, "Ge": 6.43, "O": 64.29, "Si": 15.0}, "method": "One cell of this glass, which learned potentials quenched from the melt and DFT then relaxed. One cell's values scatter about the glass's. Springs kept the hot anions from pairing. So fast a quench leaves more disorder than a real glass has, and the composition may really crystallise or unmix. VASP then calculated the cells in r²SCAN+rVV10 at one k-point, without spin. A cell counts as relaxed if no force is over 0.15 eV/Å. A learned potential proposes how the ions follow a strain or a field, and directions in which it slides are pinned. That can leave one cell's modulus a fifth too high. The moduli are Voigt's averages, an upper bound. Neighbours are counted within 1.32 times the cation's usual distance to its three nearest anions, and their means are over the cations. The mean bond length averages each kind of bond's median. The formation energy is from the elements' crystals and molecules, whose runs had their own cutoff and k-meshes, with no correction. The electrons' responses are plain r²SCAN's. The spectrum is of independent electrons on a finer mesh, with the empty bands raised by HSE06's shift. Tauc's line is fitted where α is 30,000 to 100,000 per cm, and no gap is given where it ends well below the cells' lowest transitions. The index is at 633 nm, from ε∞ in a finite field, with that spectrum's dispersion.", "check_against_measurements": {"summary": "Against measurements on dense films and bulk glasses of oxides and oxynitrides, this method's mean error, and its root-mean-square error in a change, were: density 1% low and 5% (45 cases); Young's modulus 18% low and 21% (29 cases); index 1% high and 3% (34 cases); dielectric constant κ 3% low and 37% (76 cases); Tauc gap 13% low and 23% (31 cases, and 1 with no value). Over amorphous materials of all sorts, they were 1% high and 2% for 50 bond lengths, and 1% high and 13% for 53 coordination numbers. No formation energy or thermal conductivity was compared.", "properties": {"density": {"bar": "met", "least_change_taken_as_resolved": "12%"}, "Young's modulus": {"bar": "missed, with an error in a change of 21% (23% among films), against a bar of 11% and 64% for predicting no change", "least_change_taken_as_resolved": "26%"}, "refractive index": {"bar": "missed, with an error in a change of 4.1% among films, against a bar of 3.5% and 19% for predicting no change", "least_change_taken_as_resolved": "7%"}, "dielectric constant κ": {"bar": "missed, with an error in a change of 37% (45% among films), against a bar of 15% and 90% for predicting no change", "least_change_taken_as_resolved": "57%"}, "Tauc gap": {"bar": "missed, with an error in a change of 23%, against a bar of 9% and 39% for predicting no change", "least_change_taken_as_resolved": "26%"}, "mean bond length": {"bar": "missed, with an error in a change of 2.7% among films, against a bar of 2% and 22% for predicting no change", "least_change_taken_as_resolved": "4%"}, "mean coordination number": {"bar": "missed, with an error in a change of 13% (15% among films), against a bar of 10% and 69% for predicting no change", "least_change_taken_as_resolved": "17%"}}}, "atoms_in_the_cell": {"Al": 3, "B": 11, "Ge": 7, "O": 65, "Si": 15}, "density_g_per_cm3": 2.407, "youngs_modulus_gpa": 50.782, "mean_coordination": 3.694, "mean_bond_length_angstrom": 1.595, "formation_energy_ev_per_atom": -2.595, "static_dielectric_constant": 4.12, "refractive_index": 1.489, "tauc_gap_ev": 6.524, "bulk_modulus_gpa": 32.811, "shear_modulus_gpa": 20.443, "electronic_dielectric_constant": 2.191, "hse06_gap_between_levels_at_gamma_ev": 6.402, "failures": [], "structure_from_the_learned_potential": {"cubic_cell_side_angstrom": 11.429, "positions_angstrom": {"Al": [[8.151, 3.656, 0.242], [8.199, 8.056, 4.368], [7.308, 2.668, 2.969]], "B": [[5.34, 7.285, 2.218], [3.406, 4.176, 8.458], [9.982, 3.614, 2.186], [1.246, 10.792, 5.076], [6.313, 5.432, 3.523], [6.766, 1.176, 0.572], [1.279, 11.313, 9.586], [5.592, 10.379, 11.261], [1.142, 6.674, 5.116], [0.05, 7.009, 9.062], [10.522, 10.645, 6.242]], "Ge": [[6.767, 10.388, 6.0], [6.509, 6.349, 11.417], [1.474, 0.161, 2.441], [4.734, 8.067, 9.807], [1.001, 5.035, 7.407], [10.241, 7.967, 1.661], [8.504, 10.048, 8.347]], "O": [[4.584, 10.311, 0.72], [1.744, 1.15, 9.802], [7.233, 6.256, 4.269], [9.962, 1.787, 9.77], [1.378, 4.505, 2.389], [1.644, 3.008, 0.261], [10.167, 6.804, 9.385], [9.36, 8.126, 3.115], [9.971, 10.198, 7.41], [8.755, 4.646, 5.88], [8.643, 7.33, 5.912], [4.595, 4.85, 8.356], [4.335, 8.211, 2.283], [6.461, 7.444, 1.404], [2.017, 1.843, 2.59], [6.801, 4.693, 0.335], [9.225, 7.379, 0.381], [3.1, 3.442, 9.573], [9.535, 2.193, 6.318], [0.434, 3.403, 9.403], [5.27, 6.127, 2.957], [4.877, 6.683, 10.865], [7.133, 9.467, 7.457], [0.828, 5.885, 8.923], [5.736, 9.471, 10.247], [0.577, 8.254, 8.916], [6.459, 0.016, 11.354], [9.398, 11.356, 0.081], [6.483, 4.112, 3.493], [2.411, 10.169, 2.018], [7.538, 6.799, 10.059], [9.842, 11.301, 5.255], [2.134, 7.515, 4.71], [6.559, 5.717, 6.807], [9.62, 4.103, 10.899], [11.32, 4.042, 6.518], [10.186, 4.87, 2.639], [2.521, 4.203, 7.404], [8.189, 1.715, 4.08], [1.06, 6.495, 6.456], [6.469, 1.698, 1.742], [0.662, 11.161, 3.906], [7.582, 0.466, 6.324], [0.304, 6.031, 4.291], [2.669, 8.519, 7.192], [0.2, 10.777, 10.237], [4.53, 10.63, 3.386], [0.445, 10.402, 6.111], [0.357, 0.408, 1.147], [5.149, 11.056, 5.927], [9.48, 3.939, 8.318], [8.891, 9.056, 9.718], [0.193, 6.887, 1.795], [1.94, 10.535, 8.691], [10.983, 2.739, 1.944], [4.039, 6.396, 6.253], [8.661, 3.262, 1.904], [5.254, 7.482, 8.258], [8.084, 0.128, 9.121], [4.298, 8.761, 5.177], [7.715, 1.923, 11.137], [10.94, 9.418, 1.037], [3.047, 8.455, 9.796], [2.603, 10.827, 5.241], [7.219, 9.461, 4.604]], "Si": [[0.224, 5.591, 2.754], [5.117, 6.097, 7.434], [8.984, 7.528, 10.215], [3.987, 9.79, 2.11], [10.923, 10.811, 0.261], [3.253, 7.766, 5.886], [9.753, 3.714, 6.737], [1.742, 2.726, 10.114], [1.176, 2.999, 1.796], [8.765, 1.089, 5.422], [2.029, 8.917, 8.609], [4.11, 10.35, 4.932], [7.827, 5.956, 5.841], [8.795, 0.859, 10.338], [10.251, 3.374, 9.621]]}}, "structure_relaxed_by_dft": {"cubic_cell_side_angstrom": 11.438, "positions_angstrom": {"Al": [[8.153, 3.649, 0.245], [8.21, 8.061, 4.368], [7.32, 2.681, 2.977]], "B": [[5.339, 7.292, 2.222], [3.415, 4.181, 8.46], [9.994, 3.615, 2.185], [1.241, 10.788, 5.083], [6.33, 5.447, 3.534], [6.78, 1.168, 0.587], [1.285, 11.327, 9.585], [5.61, 10.377, 11.279], [1.144, 6.683, 5.127], [0.051, 7.019, 9.078], [10.526, 10.653, 6.258]], "Ge": [[6.766, 10.4, 5.992], [6.52, 6.353, 11.432], [1.463, 0.152, 2.442], [4.744, 8.073, 9.825], [1.0, 5.041, 7.419], [10.238, 7.969, 1.648], [8.491, 10.052, 8.352]], "O": [[4.581, 10.311, 0.709], [1.751, 1.156, 9.802], [7.251, 6.281, 4.278], [9.948, 1.795, 9.757], [1.379, 4.508, 2.392], [1.656, 3.006, 0.26], [10.173, 6.819, 9.397], [9.37, 8.14, 3.113], [9.963, 10.199, 7.419], [8.777, 4.667, 5.886], [8.661, 7.354, 5.921], [4.609, 4.853, 8.361], [4.334, 8.219, 2.282], [6.463, 7.451, 1.406], [2.01, 1.834, 2.59], [6.812, 4.696, 0.35], [9.205, 7.377, 0.381], [3.098, 3.446, 9.573], [9.524, 2.206, 6.336], [0.429, 3.403, 9.415], [5.283, 6.14, 2.972], [4.881, 6.685, 10.883], [7.112, 9.479, 7.457], [0.823, 5.886, 8.939], [5.763, 9.467, 10.265], [0.589, 8.259, 8.933], [6.491, 11.432, 11.399], [9.404, 11.364, 0.06], [6.515, 4.127, 3.509], [2.402, 10.174, 2.007], [7.538, 6.789, 10.058], [9.858, 11.327, 5.269], [2.147, 7.522, 4.73], [6.577, 5.731, 6.813], [9.624, 4.1, 10.917], [11.336, 4.032, 6.531], [10.198, 4.868, 2.653], [2.526, 4.227, 7.408], [8.199, 1.719, 4.085], [1.044, 6.501, 6.468], [6.481, 1.708, 1.751], [0.654, 11.161, 3.91], [7.59, 0.464, 6.327], [0.315, 6.044, 4.287], [2.678, 8.518, 7.204], [0.201, 10.797, 10.236], [4.525, 10.63, 3.376], [0.441, 10.402, 6.124], [0.343, 0.394, 1.15], [5.151, 11.078, 5.912], [9.493, 3.966, 8.329], [8.876, 9.06, 9.726], [0.179, 6.883, 1.779], [1.945, 10.543, 8.69], [10.996, 2.743, 1.926], [4.058, 6.404, 6.259], [8.671, 3.262, 1.905], [5.26, 7.485, 8.272], [8.069, 0.127, 9.123], [4.322, 8.771, 5.193], [7.72, 1.921, 11.148], [10.945, 9.408, 1.001], [3.059, 8.474, 9.811], [2.601, 10.812, 5.235], [7.232, 9.471, 4.599]], "Si": [[0.226, 5.598, 2.754], [5.132, 6.101, 7.444], [8.979, 7.531, 10.22], [3.979, 9.793, 2.097], [10.926, 10.814, 0.246], [3.273, 7.776, 5.899], [9.762, 3.726, 6.749], [1.743, 2.729, 10.121], [1.183, 3.0, 1.793], [8.773, 1.098, 5.431], [2.038, 8.925, 8.619], [4.112, 10.356, 4.925], [7.848, 5.976, 5.851], [8.788, 0.861, 10.336], [10.254, 3.381, 9.632]]}}, "run_times": ["melt and quench on the learned potential PET-MAD-S 1.6 (with VASP's single points, to correct its pressure), 6 runs (98 to 101 atoms): 7,236 to 15,382 s each on 4 vCPUs (AMD EPYC).", "r²SCAN+rVV10 relaxation in VASP, 6 runs (98 to 101 atoms): 413 to 1,381 s each on 16 vCPUs (AMD EPYC, Intel Xeon).", "r²SCAN response to a field in VASP, 4 runs (98 to 101 atoms): 1,311 to 2,363 s each on 16 vCPUs (AMD EPYC, Intel Xeon).", "r²SCAN response to a field in VASP (again, by damped steps, as the Born charges had missed their sum rule), 2 runs (98 to 101 atoms): 1,867 to 2,496 s each on 16 vCPUs (AMD EPYC).", "r²SCAN+rVV10 force constants in VASP, 4 runs (98 to 101 atoms): 984 to 1,288 s each on 16 vCPUs (AMD EPYC, Intel Xeon).", "r²SCAN+rVV10 elastic constants in VASP, 5 runs (98 to 101 atoms): 1,724 to 2,266 s each on 16 vCPUs (AMD EPYC, Intel Xeon).", "HSE06 levels in VASP, 4 runs (98 to 101 atoms): 185 to 230 s each on 16 vCPUs (AMD EPYC, Intel Xeon).", "r²SCAN optical spectrum in VASP, 4 runs (98 to 101 atoms): 354 to 863 s each on 16 vCPUs (AMD EPYC, Intel Xeon).", "r²SCAN+rVV10 elastic constants in VASP, with no result: 2,443 s on 16 vCPUs (Intel Xeon)."]}